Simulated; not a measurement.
{"formula": "Ag2MnGaS4", "space_group": "I-4", "property": "band gap", "method": {"name": "HSE06, without phonons or spin–orbit coupling", "program": "dft", "known_error": "In our tests HSE06 and r²SCAN disagreed on which magnets are half-metals, as on Co₂MnSi and Co₂FeSi, and we have no test of one spin's gap against measurement."}, "notes": ["HSE06 exaggerates a metal's splitting of the spins, and can make a half-metal of one that really has no such gap, or no moments.", "The calculation keeps the crystal's symmetry, so it could miss a gap that needs orbitals or charges to order, or atoms to pair.", "The remaining notes are on the crystal's structure and ground state.", "Without a U, r²SCAN can turn an insulating sulfide or selenide with moments into a metal, as r²SCAN did GaV₄S₈ in our tests, though most such metals had no gap in HSE06 either.", "r²SCAN can give a metal moments that are too large, or that the real one lacks, and can choose the wrong order."], "caution": "The crystal's structure or ground state is in some doubt; see the notes after the results.", "values": {"band_gap_eV": 0.0, "gap_of_one_spin_eV": 3.33}, "structure": {"cell": {"a": 5.662, "c": 10.79}, "sites": [["Ag", "2a", 0, 0, 0], ["Ag", "2c", 0, 0.5, 0.25], ["Mn", "2b", 0, 0, 0.5], ["Ga", "2d", 0, 0.5, 0.75], ["S", "8g", 0.2181, 0.255, 0.6272]], "relaxed_in": "r²SCAN", "starting_structure": "a calculated one from the Alexandria database"}, "ground_state": {"method": "r²SCAN", "program": "dft", "energy_above_hull_meV_per_atom": 41, "band_gap_eV": 0.0, "magnetic_order": "ferromagnetic"}, "notes_on_the_results": {"notes": ["It is a half-metal in HSE06: the minority spin has a gap of 3.33 eV, with the Fermi level about 0.7 eV above the gap's lower edge.", "In r²SCAN it is a half-metal too.", "The remaining notes are on the crystal's structure and ground state.", "The Mn ions lie on a symmetry axis and, by a rough count from the net moment, may have their d level partly filled. Uniform strains that split it led to no clearly lower state, but no run started from a Jahn–Teller distortion that alternates from ion to ion. So r²SCAN could have missed a gap that needs such a distortion, or an order of the orbitals or charges."]}, "run_times": {"this_property": ["HSE06 single point with band energies, 2 runs (8 atoms, 5×5×5 k-mesh, bands at 8 k-points, spin-polarised): 5.5 to 7.3 min each on 16 vCPUs (AMD EPYC).", "PBEsol+U single point, 2 runs (8 atoms, 16 k-points, spin-polarised): 6 to 7 s each on 4 vCPUs (AMD EPYC).", "PBEsol+U search for the lowest filling of the orbitals (8 atoms, 16 k-points, spin-polarised, light settings): 5 s on 4 vCPUs (AMD EPYC).", "Together these used 3.4 vCPU-hours."]}}